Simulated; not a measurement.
{"formula": "MnCrSbF6", "space_group": "C2/c", "property": "magnetic ground state among collinear orders", "method": {"name": "r²SCAN+U (U = 1.7 eV on Mn and 1 eV on Cr)", "program": "dft", "known_error": "On oxides and halides with a U in our tests, it told rightly whether a magnet has a net moment or is an antiferromagnet in 158 of 184, missed measured ordered moments by 0.3 μB on average, and gave an order to 10 of 11 that really have none. Its competing phases and elements may have used any of our builds. Put on one zero, their energies agreed within 0.13 meV per atom in nine of ten, but about one magnetic run in fifty ended in another state."}, "notes": ["The moments are spins alone, and a site's is that within a sphere whose radius is about 0.4 of its atom's shortest bond.", "A label such as F2 counts that element's sites, in the structure's order.", "The values with spin–orbit coupling rest on a further run, with no atom moved and the spins started along c. All the others leave it out.", "In our tests on five chlorides and bromides, the gap in r²SCAN with a U was up to 1.5 eV too narrow. We have tested no fluoride, whose gap may be several eV too narrow.", "With a U, an order of the d orbitals can distort a crystal far more than it really does."], "caution": "Some of these results are doubtful; see the notes after them.", "structure": {"cell": {"a": 6.054, "b": 9.086, "c": 10.884, "beta": 101.6}, "sites": [["Mn", "4e", 0, 0.3408, 0.25], ["Cr", "4e", 0, 0.6807, 0.25], ["Sb", "4a", 0, 0, 0], ["F", "8f", 0.0865, 0.4794, 0.6512], ["F", "8f", 0.1024, 0.1837, 0.1323], ["F", "8f", 0.1389, 0.1649, 0.654]], "relaxed_in": "r²SCAN+U (U = 1.7 eV on Mn and 1 eV on Cr)", "starting_structure": "a calculated one from the Alexandria database"}, "values": {"magnetic_order": "antiferromagnetic", "kind_of_order_is_decided_in_this_method": true, "net_moment_μB_per_formula_unit": 0.0, "site_moments_μB": {"Mn": [4.22, -4.22], "Cr": [3.05, -3.05], "Sb": [0.18, -0.18], "F2": [0.06, -0.06, 0.0], "F3": [0.03, -0.03]}, "with_spin_orbit": {"sizes_of_spin_moments_μB": {"Mn": 4.22, "Cr": 3.05, "Sb": 0.18}}, "without_it_on_the_same_k_points": {"sizes_of_spin_moments_μB": {"Mn": 4.22, "Cr": 3.05, "Sb": 0.18}}, "list_of_orders": [{"order": "the ground state's order (spins opposed in none of the Cr–Mn pairs at 3.09 Å, half at 3.36 Å, all at 5.45 Å and half of the Cr–Cr pairs at 5.81 Å)", "energy_meV_per_magnetic_atom": -5.5}, {"order": "spins opposed in none of the Cr–Mn pairs at 3.09 Å, all at 3.36 Å, none at 5.45 Å and all of the Cr–Cr pairs at 5.81 Å", "energy_meV_per_magnetic_atom": -5.3}, {"order": "spins opposed in all of the Cr–Mn pairs at 3.09 Å, none at 3.36 Å, all at 5.45 Å and all of the Cr–Cr pairs at 5.81 Å", "energy_meV_per_magnetic_atom": -3.6}, {"order": "parallel spins", "energy_meV_per_magnetic_atom": 0}, {"order": "Cr opposed to Mn (spins opposed in all of the Cr–Mn pairs at 3.09 Å, all at 3.36 Å, all at 5.45 Å and none of the Cr–Cr pairs at 5.81 Å)", "energy_meV_per_magnetic_atom": 4.4}]}, "ground_state": {"method": "r²SCAN+U", "program": "dft", "energy_above_hull_meV_per_atom": 306}, "notes_on_the_results": {"notes": ["By their coarse meshes of k-points, the list's energies can be several meV off.", "The crystal's relaxation began in space group P-31c with 18 atoms in the primitive cell, and didn't keep that symmetry.", "Started from a learned potential's guess instead, DFT relaxes the crystal into another form, with space group C2/c and 16.65 Å³ per atom, which is 9 meV per atom lower. That form is antiferromagnetic, with moments of up to 4.19 μB within atomic spheres.", "Another structure of this formula, one from Alexandria in space group C2/c too but with its atoms arranged differently, lies 9 meV per atom below the crystal.", "Spins are parallel out to 3.09 Å, and opposed in half of the Cr–Mn pairs at 3.36 Å.", "This is the lowest state found from 22 collinear starts. The list's distances and energies, per Mn or Cr atom, are from rougher runs with fewer k-points, on the structure relaxed from parallel spins. With the full k-points, and relaxed only where that promised a gain, this state lies 5.5 meV per Mn or Cr atom below parallel spins. Relaxing this order promised next to no gain, so its structure is the one to which the parallel start relaxed. The list leaves out further states, from −2.8 up.", "The electrons with a U may settle in several states, and this is the lowest that a search found in this cell. The orbitals with a U have less symmetry than the starting structure, and the atoms were free to follow."]}}